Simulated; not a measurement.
{"formula": "Hf", "space_group": "P6_3/mmc", "property": "the elastic constants, and the bulk, shear and Young's moduli", "method": {"name": "small strains, starting from the crystal as relaxed in r²SCAN", "program": "VASP 6.6.1", "run_in": "r²SCAN", "as_run": ["VASP strained the relaxed crystal, in r²SCAN."], "in_general": "The cell is strained slightly along each independent direction, its atoms are relaxed, and the elastic constants are read from the stresses, in the ground state's own method and magnetic order. The moduli are Hill's means for a dense polycrystal at 0 K. They say how a perfect crystal gives at first, and nothing of when it yields or breaks. Our DFT code, VASP or ABINIT gives the forces and stresses, and our own scripts fit the constants to them. Outside our DFT code they also relax the atoms, and they correct VASP's stress for its cutoff."}, "notes": ["VASP strained the relaxed crystal, in r²SCAN."], "values": {"bulk_modulus_in_GPa": 113, "shear_modulus_in_GPa": 62, "Young's_modulus_in_GPa": 158}, "structure": {"cell": {"a": 3.194, "c": 5.039}, "sites": [["Hf", "2c", "1/3", "2/3", 0.25]], "relaxed_in": "r²SCAN", "starting_structure": "a measured one from the Crystallography Open Database"}, "notes_on_the_results": {"notes": ["Elastic constants in GPa (atoms relaxed under strains of about 2%, x along a and y in the plane of a and b): C₁₁ = 195, C₁₂ = 74.8, C₁₃ = 67.5, C₃₃ = 207, C₄₄ = 60.9.", "A polycrystal, by Hill's mean: bulk modulus 113 GPa, shear modulus 62.2 GPa, Young's modulus 158 GPa, Poisson's ratio 0.27."]}, "run_times": {"this_calculation": ["The learned potential PET-OMat, finite-difference Hessian to precondition DFT's relaxation, 4 runs (2 atoms): 1 to 11 s each on 4 vCPUs (AMD EPYC), summing to 23 s.", "VASP, r²SCAN relaxation in a fixed cell for the elastic constants, 2 runs (2 atoms, 10,816 k-points, 1 step): 59 to 60 s each on 16 vCPUs.", "VASP, r²SCAN relaxation in a fixed cell for the elastic constants, 2 runs (2 atoms, 10,816 k-points, 3 steps): 13 min each on 32 vCPUs.", "Together these used 15 vCPU-hours."]}}